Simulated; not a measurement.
{"formula": "CaCu4S3", "space_group": "Cmcm", "property": "refractive index and optical absorption", "method": {"name": "r²SCAN by independent particles, moved to HSE06's gap, without excitons, local fields, phonons or spin–orbit coupling", "program": "dft", "known_error": "In our tests on 54 crystals with direct gaps over 1.2 eV, it missed the refractive index measured below the gap by 3% on average, while Abbe numbers were about a quarter too high, and absorption near the edge was often only half the measured."}, "notes": ["The onsets share the error of HSE06's gap. In our tests on 80 compounds of Cu or Ag, HSE06 missed the measured gap by 0.35 eV on average, and was usually too narrow.", "Coordinates of k are in the reciprocal axes of the conventional cell.", "The remaining notes are on the crystal's structure and ground state.", "r²SCAN puts Cu's and Ag's filled d levels too high, so such a compound's gap is typically 0.6 to 1.1 eV too narrow, and can close."], "caution": "Some of these results are doubtful; see the notes after them.", "structure": {"cell": {"a": 3.815, "b": 13.619, "c": 10.069}, "sites": [["Ca", "4c", 0, 0.2479, 0.25], ["Cu", "8f", 0, 0.099, 0.5158], ["Cu", "8f", 0, 0.4955, 0.1271], ["S", "4c", 0, 0.9187, 0.25], ["S", "8f", 0, 0.3442, 0.5715]], "relaxed_in": "r²SCAN", "starting_structure": "a guess, made by putting other elements into another crystal's structure, and relaxing or resizing it with learned potentials"}, "values": {"refractive_index_at_long_wavelengths": 2.94, "electronic_permittivity": 8.64, "refractive_index_at_589_nm": 3.17, "refractive_index_at_589_nm_by_polarisation": {"along a": 3.23, "along b": 3.23, "along c": 3.08}, "birefringence_at_long_wavelengths": 0.275, "birefringence_at_589_nm": 0.157, "abbe_number": null, "onset_of_direct_absorption_at_1_per_μm_eV": 1.45, "onset_above_band_gap_eV": 0.42, "onset_of_direct_absorption_at_10_per_μm_eV": 2.65, "direct_absorption_at_589_nm_per_μm": 6.3, "efficiency_of_an_ideal_solar_cell_0.5_μm_thick_by_direct_absorption_percent": 21.1}, "ground_state": {"method": "r²SCAN", "program": "dft", "energy_above_hull_meV_per_atom": 82, "magnetic_order": "none"}, "notes_on_the_results": {"notes": ["Every transition is moved up by 0.83 eV, which makes the least direct gap 1.32 eV, as in HSE06. The band gap in HSE06 is 1.04 eV, and without phonons nothing is absorbed between the two.", "The transition across r²SCAN's least direct gap, at the zone-boundary point k = (0, 1, 0), is forbidden or nearly so: its Kane energy 2|p|²/m is under 0.01 eV. The first transition at that point whose mean Kane energy is 1 eV or more lies 0.18 eV higher.", "Some polarisation reaches 1 per μm at 1.41 eV, and at 1.94 eV all of them do, a spread of 0.53 eV. By axis, it is first reached at 1.52 eV along a, 1.94 eV along b and 1.41 eV along c.", "Up to 8 eV, the mean ε₂, smoothed by 0.1 eV, has peaks of 2.3 at 1.9 eV, 10 at 3.3 eV, 10 at 4.9 eV and 7.3 at 7.1 eV.", "Light of 589 nm lies above the direct gap, so the index there is the real part of a complex one, which we haven't tested and which can change fast with the wavelength. The mean index rises by 0.2038 from 656 to 486 nm, for an Abbe number of 10.6, which doesn't count, since the crystal absorbs at or near those wavelengths.", "Sunlight (AM1.5G) offers 46.2 mA/cm² above the band gap of 1.04 eV, of which a film 500 nm thick on a mirror, with no reflection at its front, absorbs 31.2 by direct transitions. With only the radiative loss of a perfect absorber with that gap, a film's efficiency would be 21.1%. That is as uncertain as the absorption near the edge.", "The shift exceeds the gap that it corrects, so the strength of the absorption near the edge is uncertain."]}, "run_times": {"this_property": ["HSE06 single point with band energies (16 atoms, 81 k-points, bands at 3 k-points): 44 s on 16 vCPUs (AMD EPYC).", "r²SCAN single point with independent-particle optics (16 atoms, 144 k-points, 168 bands, k·p interpolation between the k-points): 1.8 min on 4 vCPUs (AMD EPYC).", "r²SCAN single point with independent-particle optics (16 atoms, 144 k-points, 1 k-point for the optics, 30 empty bands): 40 s on 4 vCPUs (AMD EPYC).", "Together these used 22 vCPU-minutes."]}}